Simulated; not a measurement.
{"formula": "NdOsO4", "space_group": "Pna2_1", "property": "refractive index and optical absorption", "method": {"name": "r²SCAN by independent particles, moved to HSE06's gap, without excitons, local fields, phonons or spin–orbit coupling", "program": "our DFT code", "known_error": "We have no test on magnets or with 4f electrons held in the core, and in our tests on 54 other crystals with direct gaps over 1.2 eV, it missed the refractive index measured below the gap by 3% on average."}, "notes": ["Spin–orbit coupling, which is left out, may change the gap and this spectrum.", "Spin–orbit coupling, which is left out, may lower the onsets.", "The onsets share the error of HSE06's gap. In our one test on a magnet of a 4d or 5d metal HSE06's gap was about 2 eV wider than the measured one, and in 44 magnetic insulators of 3d metals it missed by 0.7 eV on average.", "The remaining notes are on the crystal's structure and ground state.", "Nd is calculated as trivalent, with its 4f electrons held in the core, so their moment and levels are left out. Its PAW file is pslibrary's, regenerated with an added f projector that was set by agreement with VASP.", "With spin–orbit coupling a gap in r²SCAN is usually too narrow, so it needn't be nearer the real one than the gap without.", "The ground state's values with spin–orbit coupling are our DFT code's without it, plus the changes that VASP finds in r²SCAN, since our DFT code can't add it with our PAW files that hold 4f electrons in the core.", "The magnetic orders were compared without spin–orbit coupling, which is strong on Os, and can change which is lowest.", "r²SCAN can choose the wrong magnetic order, or give one to a crystal that really has none."], "caution": "The crystal's structure or ground state is in some doubt; see the notes after the results.", "values": {"refractive_index_at_long_wavelengths": 2.66, "electronic_permittivity": 7.1, "refractive_index_at_589_nm": 3.35, "refractive_index_at_589_nm_by_polarisation": {"along a": 3.04, "along b": 3.68, "along c": 3.3}, "birefringence_at_long_wavelengths": 0.279, "birefringence_at_589_nm": 0.647, "abbe_number": null, "onset_of_direct_absorption_at_1_per_μm_eV": 2.19, "onset_above_band_gap_eV": 0.09, "onset_of_direct_absorption_at_10_per_μm_eV": 2.32, "direct_absorption_at_589_nm_per_μm": 0, "efficiency_of_an_ideal_solar_cell_0.5_μm_thick_by_direct_absorption_percent": 18.1}, "structure": {"cell": {"a": 14.919, "b": 7.559, "c": 5.493}, "sites": [["Nd", "4a", 0.0619, 0.123, 0], ["Nd", "4a", 0.0992, 0.6197, 0.0608], ["Os", "4a", 0.1655, 0.3732, 0.5656], ["Os", "4a", 0.1686, 0.8736, 0.5718], ["O", "4a", 0.0517, 0.3993, 0.7516], ["O", "4a", 0.0597, 0.8445, 0.7687], ["O", "4a", 0.0841, 0.8968, 0.2949], ["O", "4a", 0.1041, 0.3417, 0.2701], ["O", "4a", 0.1612, 0.1237, 0.6497], ["O", "4a", 0.1681, 0.6241, 0.479], ["O", "4a", 0.2219, 0.8268, 0.8931], ["O", "4a", 0.2266, 0.4215, 0.8762]], "relaxed_in": "r²SCAN", "starting_structure": "a measured one from the Crystallography Open Database"}, "ground_state": {"method": "r²SCAN", "program": "our DFT code", "energy_above_hull_meV_per_atom": 0, "magnetic_order_without_4f_moments": "ferrimagnetic"}, "notes_on_the_results": {"notes": ["Every transition is moved up by 1.06 eV, which makes the least direct gap 2.11 eV, as in HSE06. That is also its band gap, to within 0.02 eV.", "The transition across r²SCAN's least direct gap, at Γ, is weak: its Kane energy 2|p|²/m is 0.01 eV, as a mean over polarisations (0.00 along a, 0.00 along b and 0.04 along c). The first transition at that point whose mean Kane energy is 1 eV or more lies 2.16 eV higher.", "The polarisations' onsets lie close together: their spread, from where one reaches 1 per μm to where all do, is 0.03 eV.", "Up to 9 eV, the mean ε₂, smoothed by 0.1 eV, has peaks of 12 at 2.7 eV and 6.4 at 4.9 eV.", "The mean index rises by 0.7163 from 656 to 486 nm, for an Abbe number of 3.3, which doesn't count, since the crystal absorbs at or near those wavelengths.", "Sunlight (AM1.5G) offers 12.5 mA/cm² above the band gap of 2.10 eV, of which a film 500 nm thick on a mirror, with no reflection at its front, absorbs 11.0. With only the radiative loss of a perfect absorber with that gap, a film's efficiency would be 18.1%.", "In a magnet one shift for all transitions is crude, and those within an ion's own shell, which colour many such crystals, are missing. If p, d or f levels of Os form a band edge, spin–orbit coupling mixes them, which can brighten a weak or forbidden transition, though not one that parity forbids. The 4f electrons of Nd are held in the core, so every transition from or to them is missing, and the real crystal can absorb light below these onsets.", "The remaining notes are on the crystal's structure and ground state.", "The ground state's band edges weren't searched for again with spin–orbit coupling, so its gap with that may be too wide.", "Without a U, the gap in r²SCAN of a compound with moments on an open d shell can be several times too narrow."]}, "run_times": {"this_property": ["Our DFT code, HSE06 single point with band energies (48 atoms, 18 k-points, bands at 7 k-points, spin-polarised): 26 min on 32 vCPUs (AMD EPYC).", "Our DFT code, r²SCAN single point with independent-particle optics (48 atoms, 64 k-points, 420 bands, k·p interpolation between the k-points, spin-polarised): 4.8 min on 16 vCPUs (AMD EPYC).", "Our DFT code, r²SCAN single point with independent-particle optics (48 atoms, 64 k-points, 1 k-point for the optics, 140 empty bands, spin-polarised): 3.9 min on 16 vCPUs (AMD EPYC).", "Together these used 16 vCPU-hours."]}}